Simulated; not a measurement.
{"formula": "CsRbCaBr4", "space_group": "I4mm", "property": "effective masses", "method": {"name": "r²SCAN+rVV10 without spin–orbit coupling or phonons, as the bare bands' conductivity masses, averaged over each edge's carriers at 300 K", "program": "The DFT code and BoltzTraP2 26.3.1", "known_error": "We have no test on bands as narrow as its holes', whose masses depend strongly on the functional, and whose real carriers often hop as small polarons, while in our tests the electrons' masses of 12 semiconductors were 8% off HSE06's."}, "notes": ["A carrier's mass is the harmonic mean over directions.", "The distance to the next band is the least at one k-point, among the states within 0.1 eV of the edge.", "Coordinates of k are in the reciprocal axes of the conventional cell.", "The remaining notes are on the crystal's structure and ground state.", "The gap of a halide in r²SCAN+rVV10 is typically 25 to 35% too narrow, by our tests."], "structure": {"cell": {"a": 5.592, "c": 17.548}, "sites": [["Cs", "2a", 0, 0, 0], ["Rb", "2a", 0, 0, 0.281], ["Ca", "2a", 0, 0, 0.64], ["Br", "2a", 0, 0, 0.4761], ["Br", "2a", 0, 0, 0.8027], ["Br", "4b", 0, 0.5, 0.1441]], "relaxed_in": "r²SCAN+rVV10", "starting_structure": "a calculated one from the Alexandria database"}, "values": {"electron_mass_mₑ": 0.4, "electron_masses_by_direction_mₑ": {"in the ab plane": 0.39, "along c": 0.41}, "electron_density_of_states_mass_mₑ": 0.39, "effective_density_of_conduction_states_at_300_K_per_cm3": 6.1e+18, "conduction_bottom_at": "Γ", "distance_to_the_next_conduction_band_eV": 0.25, "hole_mass_mₑ": 4.2, "hole_masses_by_direction_mₑ": {"in the ab plane": 6.0, "along c": 2.6}, "hole_density_of_states_mass_mₑ": 5.7, "effective_density_of_valence_states_at_300_K_per_cm3": 3.4e+20, "valence_top_at": "zone-boundary point k = (0.5, 0.5, 0)", "distance_to_the_next_valence_band_eV": 0.0}, "ground_state": {"method": "r²SCAN+rVV10", "program": "dft", "energy_above_hull_meV_per_atom": 27, "magnetic_order": "none"}, "run_times": {"this_property": ["r²SCAN+rVV10 single point with band energies, 2 runs (7 atoms, 32 k-points): 15 s (bands at 30 k-points) and 20 s (bands at 31 k-points) on 4 vCPUs (Intel Xeon).", "r²SCAN+rVV10 single point with band energies, 4 runs (7 atoms, 32 k-points): from 11 s (bands at 320 k-points) to 66 s (bands at 169 k-points) on 16 vCPUs (Intel Xeon), summing to 2.0 min.", "BoltzTraP2, band interpolation and Boltzmann transport (7 atoms, 7 bands, 350 irreducible k-points): 11 s on 4 vCPUs (AMD EPYC).", "Together these used 36 vCPU-minutes."]}}